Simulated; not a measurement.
{"formula": "Y2Pt2S7", "space_group": "Fd-3m", "property": "band gap", "method": {"name": "HSE06, without phonons or spin–orbit coupling, but for the values that name the coupling", "program": "dft", "known_error": "In our tests on nine compounds of Pd, Pt or Ir without moments, none an oxide, fluoride or chloride, HSE06 missed the measured gap by 0.3 eV on average, either way."}, "notes": ["The change that spin–orbit coupling makes to the gap is from HSE06 made self-consistent with it."], "values": {"band_gap_eV": 1.05, "gap_type": "indirect", "valence_top_at": "X", "conduction_bottom_at": "Γ", "least_direct_gap_eV": 1.14, "least_direct_gap_at": "Γ", "band_gap_with_spin_orbit_eV": 1.06, "gap_type_with_spin_orbit": "direct, or nearly so", "least_direct_gap_with_spin_orbit_eV": 1.06}, "structure": {"origin_choice": 2, "cell": {"a": 12.171}, "sites": [["Y", "16c", 0, 0, 0], ["Pt", "16d", 0.5, 0.5, 0.5], ["S", "8a", 0.125, 0.125, 0.125], ["S", "48f", 0.4141, 0.125, 0.125]], "relaxed_in": "r²SCAN", "starting_structure": "a calculated one from the Materials Project"}, "ground_state": {"method": "r²SCAN", "program": "dft", "energy_above_hull_meV_per_atom": 82, "band_gap_eV": 0.55, "band_gap_with_spin_orbit_eV": 0.55, "magnetic_order": "none"}, "run_times": {"this_property": ["HSE06 single point, 2 runs (22 atoms): 8 s (2×2×2 k-mesh) and 46 s (4×4×4 k-mesh) on 16 vCPUs (AMD EPYC).", "HSE06+SOC single point (22 atoms, 2×2×2 k-mesh): 48 s on 16 vCPUs (AMD EPYC).", "Together these used 27 vCPU-minutes."]}}